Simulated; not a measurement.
{"series": "Knocking atoms off bare Si(100), with buckled dimers (p(2×2)), then modified (added F: 10 in the cell, or 8.5 per nm²), along the normal", "what_changes": "the kicked atoms", "about": "These values are gathered from the members' own records, and the series may have further members that aren't given here. A pair of members is compared in the methods that have both. The methods disagree on it if two put it in opposite orders, each by more than any stated margin, and it's otherwise too close to tell if one is within that margin. Signs are counted likewise. A percentage is null where the mean size is within the margin. Agreement between methods doesn't show that they're right.", "quantities": [{"quantity": "the least kick that takes it off, in eV", "methods_and_checks": ["Molecular dynamics in r²SCAN in VASP, on few k-points, with each threshold found to within 3%. Where surfaces are compared, each has one site, chosen for its few bonds to the host, and beside a foreign atom if any is. It needn't be the easiest site. A group's atoms all get the same velocity, and the threshold for a recoil of just one of them could be quite different. A sample was searched again in other functionals. Three thresholds in r²SCAN were checked against electron-beam damage. A threshold's largest part is the energy to free an atom, which was checked by 24 elements' cohesive energies, without zero-point or spin–orbit terms. In r²SCAN those are a mean of 0.36 eV (6%) off, and the differences between elements 0.51 eV (25%), of which 94% have the right sign. The three thresholds meet the marks that were set beforehand, but those differences miss theirs, of 20%, so a comparison between elemental solids is rough."], "members": [{"member": "F from atom 73, with 1 bond to Si", "r²SCAN": 6.7}, {"member": "SiF₂ from atom 64, with 2 bonds to Si", "note": "Its own record lists doubts.", "r²SCAN": 4.99}]}, {"quantity": "the frozen removal energy, in eV", "methods_and_checks": ["In VASP, on few k-points. The energy to take the kicked atoms far away with every atom frozen, theirs and the slab's, as single points on the r²SCAN structure. The slab and the free atoms are each neutral, and each the lowest that a few starting spins led to. The other methods start from r²SCAN's electronic states, and only rVV10 has long-range dispersion. Nothing relaxes, so it's more than a desorption energy. It can't be measured."], "members": [{"member": "F from atom 73, with 1 bond to Si", "r²SCAN": 5.74, "r²SCAN+rVV10": 5.79, "PBEsol": 6.08, "RPBE": 5.47, "HSE06": 5.6}, {"member": "SiF₂ from atom 64, with 2 bonds to Si", "note": "Its own record lists doubts.", "r²SCAN": 3.44, "r²SCAN+rVV10": 3.69, "PBEsol": 3.24, "RPBE": 2.55, "HSE06": 3.33}], "agreement": {"margin": 0.1, "all methods": {"on_each_member's_sign": {"agree": 2, "disagree": 0}, "on_each_pair's_order": {"agree": 1, "disagree": 0}}, "r²SCAN+rVV10 against r²SCAN": {"on_each_member's_sign": {"agree": 2, "disagree": 0}, "on_each_pair's_order": {"agree": 1, "disagree": 0}, "mean_difference": 0.15, "mean_absolute_difference_as_percent_of_the_mean_size": 3.3, "mean_absolute_difference_in_changes_between_members_as_percent_of_their_mean_size": 8.7}, "PBEsol against r²SCAN": {"on_each_member's_sign": {"agree": 2, "disagree": 0}, "on_each_pair's_order": {"agree": 1, "disagree": 0}, "mean_difference": 0.07, "mean_absolute_difference_as_percent_of_the_mean_size": 5.9, "mean_absolute_difference_in_changes_between_members_as_percent_of_their_mean_size": 23.5}, "RPBE against r²SCAN": {"on_each_member's_sign": {"agree": 2, "disagree": 0}, "on_each_pair's_order": {"agree": 1, "disagree": 0}, "mean_difference": -0.58, "mean_absolute_difference_as_percent_of_the_mean_size": 12.6, "mean_absolute_difference_in_changes_between_members_as_percent_of_their_mean_size": 27.0}, "HSE06 against r²SCAN": {"on_each_member's_sign": {"agree": 2, "disagree": 0}, "on_each_pair's_order": {"agree": 1, "disagree": 0}, "mean_difference": -0.125, "mean_absolute_difference_as_percent_of_the_mean_size": 2.7, "mean_absolute_difference_in_changes_between_members_as_percent_of_their_mean_size": 1.3}}}]}